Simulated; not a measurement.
{"about": "The threshold displacement energy is the least kinetic energy that one atom of a crystal has to be given for a defect to be left behind. It decides which ions and electrons damage the crystal in plasma etching, ion implantation and electron microscopy, and it depends strongly on the direction of the kick.", "case": "Sb, bonded to 4 Al, in AlSb (zinc blende structure), kicked in one direction (random direction 6, along [0.17 −1 0.01], 48° from pointing at a bonded neighbour)", "series": ["Displacing Sb, bonded to 4 Al, in AlSb (zinc blende structure), as the kick's direction (indexed in cubic axes) changes", "Displacing an atom X, bonded to 4 A, in crystals AX of the zinc blende structure, with the kick's direction fixed (random direction 6, along [0.17 −1 0.01], 48° from pointing at a bonded neighbour), as the crystal changes"], "method": "Born–Oppenheimer molecular dynamics in r²SCAN, in VASP (plane waves to 300 eV, the PAW files Al, Sb, one mean-value k-point, no spin, and Gaussian smearing of 0.1 eV), in a cell of 144 atoms at the lattice constants of r²SCAN. One atom of the relaxed crystal is given the kick, and our own velocity Verlet integrator moves the atoms on VASP's forces. Friction on the half of the atoms that lie farthest from the kick stands in for the rest of the crystal. A trajectory ends once every atom is back on a site of its own element, though not necessarily its first one, or once the damage has stopped changing. What is left is then relaxed, and counts as damage if an atom is still out of place and the cell lies over 0.5 eV above the perfect one. The kick is raised in strides of 20%, or more while no atom gets far, and the first stride that leaves damage is halved. Where an atom first went over 1.8 bonds and came back, at under two thirds of the threshold, the kicks 9.5% on either side are tried too.", "limits": "The nuclei are classical and start at rest, with no thermal or zero-point motion, which would blur the threshold. The electrons stay in their lowest state without spin, so excited states and doping play no part. The cell as a whole is neutral, though a vacancy and an interstitial in it can take opposite charges. Damage counts as lasting if it's still there at the end, however small the barrier to its healing, so much of it may not survive at room temperature. A stronger kick doesn't always leave more damage, and a narrow window of damage can be missed between the kicks that were tried, or below them.", "tests_of_the_method": "The cell's size, the friction and the rules for ending a trajectory were tested without DFT, on 180 thresholds in eight classical models of Si, diamond, SiC, GaN, CdTe, quartz and MgO, against longer runs in cells of about 4,000 atoms with no friction, and with the damage relaxed in both. Of the thresholds for any damage, 60% were the same and 86% within 20%, but 8% differed by over a factor of 1.5, and those for a vacancy and an interstitial did about as well. In the same models a search in steps of 9.5% found a lower window of damage in a tenth of the cases, a median 30% lower. The PAW files' errors at short range are from two free atoms' energy in r²SCAN, in VASP at 400 eV, less that with all electrons, in PySCF. Of 24 relaxed vacancy–interstitial pairs that were drawn at random (in Al2O3, AlN, GaAs, Ge, MgO, Si3N4, SiC, SiGe, SiO2), and run for 0.5 ps at about 250 K, 24 lasted. ", "lab_check": "In tetrahedral semiconductors this method passed its check against measurements. It sets r²SCAN's least threshold for a vacancy and an interstitial, over 10 to 16 directions, against one study's least threshold for each atom, as measured by irradiation with electrons: Si in Si, 10.4 against 12.9 eV (−19%, Loferski and Rappaport, Phys. Rev. 111, 432 (1958)); Ge in Ge, 9.52 against 14.5 eV (−34%, Loferski and Rappaport, Phys. Rev. 111, 432 (1958)); C in diamond, 31.1 against 35 eV (−11%, Phys. Rev. B 14, 3690 (1976)); C in SiC (3C), 18 against 21 eV (−14%, Limoge, C. R. Physique 9, 370 (2008)); As in GaAs, 10.4 against 10 eV (+4%, Barry et al., IEEE Trans. Nucl. Sci. 37, 1726 (1990)); P in InP, 10.4 against 8 eV (+30%, Massarani and Bourgoin, Phys. Rev. B 34, 2470 (1986)); Ga in GaN, 23.7 against 19 eV (+25%, IEEE Trans. Nucl. Sci. (2002)). The median error is 19%, against a pass mark of 25%. Of the 13 pairs whose measured values differ by a factor of 1.5 or more, 11 are in the right order, against a mark of 80%, and the error in their log ratios is 32% of those ratios' size, against a mark of 50%. Our rule for an empty site was changed after InP's first results had been seen. That is 7 of the 14 atoms that were planned, and the rest were left out for their cost and their little use in chips. Indium in InP wasn't among them, as its two measurements disagree (3 to 4 eV, and 6.7), but our 10.4 eV is at least 55% over both, and with 6.7 the pairs' order would just miss its mark. Our damage may be among any element and has to last only a picosecond or less, whereas a measurement is put down to one element, and sees only defects that last far longer.", "crystal_in_r²SCAN": {"name": "AlSb (zinc blende structure)", "axes_in_which_directions_are_indexed_Å": {"a": [6.181, 0.0, 0.0], "b": [0.0, 6.181, 0.0], "c": [0.0, 0.0, 6.181]}, "volume_per_atom_Å³": 29.52, "masses_Da": {"Al": 26.98, "Sb": 121.76}, "shortest_distance_between_the_supercell's_images_Å": 18.0, "the_struck_atom's_bonds_Å": {"Al": [2.68, 2.68, 2.68, 2.68]}, "the_struck_atom's_Bader_charge": -1.7, "mean_Bader_charges": {"Al": 1.7, "Sb": -1.7}}, "direction": {"name": "random direction 6, along [0.17 −1 0.01], 48° from pointing at a bonded neighbour", "unit_vector": [0.166, -0.986, 0.014], "atoms_near_its_line": [{"element": "Al", "ahead_Å": 1.25, "aside_Å": 2.37}, {"element": "Al", "ahead_Å": 1.8, "aside_Å": 1.98}, {"element": "Sb", "ahead_Å": 3.56, "aside_Å": 2.54}, {"element": "Al", "ahead_Å": 4.81, "aside_Å": 1.78}]}, "threshold_displacement_energy_in_r²SCAN": {"for_any_lasting_damage": {"eV": 13.7, "between_eV": [13.1, 14.3]}, "for_a_vacancy_and_an_interstitial": {"eV": 13.7, "between_eV": [13.1, 14.3]}, "about": "Each is the middle of the two kicks that it lies between. The second needs an empty site: one that is left over when as many sites as possible are each given an atom of their own, within 0.8 of their shortest bond, or 0.65 for an atom of another element that has a nearer site. The second is usually sought up to three times the first, or 153 eV. The first also counts switched bonds and swapped atoms, if they cost over 0.5 eV. Either counts damage among any of the crystal's elements, and not only the struck one."}, "kicks_tried_in_r²SCAN": [{"kick_eV": 6.91, "outcome": "no damage: the crystal healed", "farthest_move_of_the_struck_atom_Å": 1.95, "most_kinetic_energy_of_another_atom_eV": 1.0, "fs": 254, "steps": 56, "drift_in_energy_as_percent_of_the_kick": 0.2}, {"kick_eV": 8.29, "outcome": "no damage: the crystal healed", "farthest_move_of_the_struck_atom_Å": 2.33, "most_kinetic_energy_of_another_atom_eV": 0.9, "fs": 555, "steps": 119, "drift_in_energy_as_percent_of_the_kick": 0.5}, {"kick_eV": 9.95, "outcome": "no damage: the crystal healed", "farthest_move_of_the_struck_atom_Å": 3.06, "most_kinetic_energy_of_another_atom_eV": 0.8, "fs": 507, "steps": 110, "drift_in_energy_as_percent_of_the_kick": -0.1}, {"kick_eV": 11.9, "outcome": "no damage: the crystal healed", "farthest_move_of_the_struck_atom_Å": 3.6, "most_kinetic_energy_of_another_atom_eV": 1.0, "fs": 546, "steps": 120, "drift_in_energy_as_percent_of_the_kick": -0.3}, {"kick_eV": 13.1, "outcome": "no damage: the crystal healed", "farthest_move_of_the_struck_atom_Å": 3.87, "most_kinetic_energy_of_another_atom_eV": 1.2, "fs": 742, "steps": 162, "drift_in_energy_as_percent_of_the_kick": 0.0}, {"kick_eV": 14.3, "outcome": "damage (empty sites: 1 Sb; atoms between sites or sharing one: 2 Al and 1 Sb)", "farthest_move_of_the_struck_atom_Å": 4.55, "most_kinetic_energy_of_another_atom_eV": 1.1, "stored_energy_eV": 7.14, "fs": 691, "steps": 153, "drift_in_energy_as_percent_of_the_kick": -0.1}], "course_of_the_weakest_damaging_kick_in_r²SCAN": {"kick_eV": 14.3, "columns": ["fs", "the struck atom's distance from its site, Å", "its kinetic energy, eV", "the cell's potential energy, eV"], "rows": [[7.57, 0.36, 13.73, 0.56], [9.98, 0.47, 13.34, 0.93], [14.92, 0.69, 12.35, 1.79], [22.73, 1.03, 10.66, 2.94], [34.12, 1.47, 8.7, 4.1], [53.52, 2.13, 6.36, 6.58], [75.89, 2.8, 4.94, 7.92], [117.34, 3.69, 1.42, 10.38], [170.91, 4.11, 0.41, 11.18], [258.56, 4.39, 0.13, 10.68], [385.18, 4.37, 0.2, 10.38], [574.35, 3.94, 0.04, 10.35]], "highest_potential_energy": {"eV": 11.31, "as_percent_of_the_kick": 79, "fs": 224.5, "the_struck_atom's_distance_from_its_site_Å": 4.28}, "most_kinetic_energy_of_another_atom": {"element": "Al", "eV": 1.07, "fs": 37.1}, "closest_approaches_Å": {"Al–Al": 2.37, "Al–Sb": 2.24, "Sb–Sb": 2.59}, "error_of_the_PAW_files_for_two_free_atoms_that_close_as_percent_of_the_kick": "No two atoms came within the range that was tested."}, "what_it_leaves_in_r²SCAN": {"kick_eV": 14.3, "the_struck_atom_ends": "sharing a site of Al with an atom of Al, 4.5 Å from its start", "empty_sites": [{"element": "Sb", "from_the_struck_atom's_site_Å": 0.0}], "atoms_out_of_place": 3, "those_atoms": [{"atom": "the struck Sb (number 1)", "moved_Å": 4.5, "nearest_site": "Al", "from_that_site_Å": 1.31, "from_the_nearest_empty_site_or_its_periodic_image_Å": 4.5, "shares_that_site_with_number": 102, "neighbours_Å": [["Al", 2.55], ["Al", 2.77], ["Sb", 2.77], ["Sb", 2.82]]}, {"atom": "another Al (number 0)", "moved_Å": 1.41, "nearest_site": "Al", "from_that_site_Å": 1.41, "from_the_nearest_empty_site_or_its_periodic_image_Å": 2.26, "neighbours_Å": [["Sb", 2.71], ["Al", 2.73], ["Sb", 2.77], ["Sb", 2.79]]}, {"atom": "another Al (number 102)", "moved_Å": 1.34, "nearest_site": "Al", "from_that_site_Å": 1.34, "from_the_nearest_empty_site_or_its_periodic_image_Å": 5.65, "shares_that_site_with_number": 1, "neighbours_Å": [["Sb", 2.55], ["Sb", 2.58], ["Sb", 2.63]]}], "atoms_that_took_a_like_atom's_site": 0, "stored_energy_eV": 7.14, "stored_as_percent_of_the_kick": 50}, "energies_by_method": {"about": "Single points in VASP, without spin, on the r²SCAN structures from the kick of 14.3 eV, each less the perfect cell's energy in the same method. They show how far the methods agree on the energies behind the threshold, and aren't thresholds themselves.", "potential_energy_of_its_highest_frame": {"r²SCAN": {"eV": 11.31}, "PBEsol": {"eV": 9.61, "percent_over_r²SCAN": -15.0}, "RPBE": {"eV": 10.08, "percent_over_r²SCAN": -10.9}, "HSE06": {"eV": 11.57, "percent_over_r²SCAN": 2.3}, "with_other_settings": {"r²SCAN on four k-points": {"eV": 11.28, "percent_over_r²SCAN": -0.3}}, "the_methods_agree_on_its_sign": true}, "energy_stored_in_the_relaxed_damage": {"r²SCAN": {"eV": 7.14}, "PBEsol": {"eV": 5.97, "percent_over_r²SCAN": -16.4}, "RPBE": {"eV": 6.21, "percent_over_r²SCAN": -12.9}, "HSE06": {"eV": 7.22, "percent_over_r²SCAN": 1.1}, "with_other_settings": {"r²SCAN on four k-points": {"eV": 7.09, "percent_over_r²SCAN": -0.6}}, "the_methods_agree_on_its_sign": true}, "spin": "In r²SCAN, a start from parallel moments on the atoms around the damage finds no lower state with spin."}, "projectiles_from_r²SCAN's_threshold_for_any_damage": {"about": "The least energy with which each could hand a free atom of this element 13.7 eV, in one head-on collision. These aren't a real ion's thresholds: it loses energy on its way in and pushes on several atoms at once, but in a compound can hand on more by way of another element's atom.", "ions_eV": {"H": 421.0, "He": 111.0, "B": 45.7, "F": 29.3, "Ar": 18.4, "As": 14.5, "Xe": 13.7}, "electron_keV": 508.0}, "structures": {"about": "Lengths are in Å, positions are Cartesian, and atoms are counted from 0.", "primitive_cell": {"symbols": ["Al", "Sb"], "cell": [[0.0, 3.0907, 3.0907], [3.0907, 0.0, 3.0907], [3.0907, 3.0907, 0.0]], "positions": [[0.0, 0.0, 0.0], [1.5453, 1.5453, 1.5453]]}, "struck_atom_of_the_primitive_cell": 1, "supercell_in_primitive_vectors": [[-5, 2, 2], [-2, 5, -1], [2, 1, -5]], "struck_atom_of_the_supercell": {"number": 1, "starts_at": [16.999, -10.817, -1.545]}, "supercell_after_the_kick_of_14.3_eV": {"symbols": ["Al", "Sb", "Al", "Sb", "Al", "Sb", "Al", "Sb", "Al", "Sb", "Al", "Sb", "Al", "Sb", "Al", "Sb", "Al", "Sb", "Al", "Sb", "Al", "Sb", "Al", "Sb", "Al", "Sb", "Al", "Sb", "Al", "Sb", "Al", "Sb", "Al", "Sb", "Al", "Sb", "Al", "Sb", "Al", "Sb", "Al", "Sb", "Al", "Sb", "Al", "Sb", "Al", "Sb", "Al", "Sb", "Al", "Sb", "Al", "Sb", "Al", "Sb", "Al", "Sb", "Al", "Sb", "Al", "Sb", "Al", "Sb", "Al", "Sb", "Al", "Sb", "Al", "Sb", "Al", "Sb", "Al", "Sb", "Al", "Sb", "Al", "Sb", "Al", "Sb", "Al", "Sb", "Al", "Sb", "Al", "Sb", "Al", "Sb", "Al", "Sb", "Al", "Sb", "Al", "Sb", "Al", "Sb", "Al", "Sb", "Al", "Sb", "Al", "Sb", "Al", "Sb", "Al", "Sb", "Al", "Sb", "Al", "Sb", "Al", "Sb", "Al", "Sb", "Al", "Sb", "Al", "Sb", "Al", "Sb", "Al", "Sb", "Al", "Sb", "Al", "Sb", "Al", "Sb", "Al", "Sb", "Al", "Sb", "Al", "Sb", "Al", "Sb", "Al", "Sb", "Al", "Sb", "Al", "Sb", "Al", "Sb"], "cell": [[12.3627, -9.272, -9.272], [12.3627, -9.272, 9.272], [-12.3627, -9.272, 9.272]], "positions": [[16.42, -12.9, -2.21], [17.94, -15.2, -1.95], [15.25, -15.57, 0.28], [16.97, -13.99, 1.59], [15.43, -18.61, 3.18], [16.98, -17.02, 4.67], [18.54, -15.48, 3.14], [20.08, -13.9, 4.64], [15.44, -21.67, 6.2], [16.99, -20.11, 7.73], [9.33, -9.3, -6.11], [10.86, -7.74, -4.6], [9.33, -12.39, -3.06], [10.91, -10.83, -1.57], [12.49, -9.32, -3.16], [14.0, -7.72, -1.62], [9.3, -15.45, 0.03], [10.88, -13.88, 1.53], [12.49, -12.33, 0.01], [14.21, -10.72, 1.29], [9.11, -18.58, 3.26], [10.73, -17.02, 4.72], [12.26, -15.45, 3.2], [13.9, -13.88, 4.62], [15.45, -12.34, 3.03], [16.99, -10.81, 4.61], [9.17, -21.65, 6.12], [10.73, -20.13, 7.74], [12.3, -18.57, 6.22], [13.87, -16.99, 7.72], [15.43, -15.44, 6.18], [16.99, -13.89, 7.72], [9.39, -24.82, 9.42], [10.84, -23.16, 10.89], [6.19, -9.28, -3.06], [7.75, -7.72, -1.54], [3.08, -15.46, 0.02], [4.64, -13.92, 1.55], [6.18, -12.42, -0.04], [7.77, -10.89, 1.45], [9.33, -9.3, -0.06], [10.94, -7.75, 1.43], [3.04, -18.57, 3.18], [4.62, -17.0, 4.66], [6.18, -15.47, 3.12], [7.73, -13.89, 4.63], [9.3, -12.36, 3.07], [10.9, -10.79, 4.54], [12.53, -9.29, 2.93], [13.91, -7.73, 4.62], [5.63, -18.5, 6.7], [7.63, -16.99, 7.76], [9.18, -15.46, 6.23], [10.78, -13.9, 7.71], [12.35, -12.35, 6.17], [13.91, -10.81, 7.72], [5.85, -21.65, 9.05], [7.51, -20.11, 10.7], [9.17, -18.56, 9.28], [10.78, -17.02, 10.8], [-0.03, -12.37, 0.0], [1.54, -10.8, 1.53], [3.07, -9.27, -0.03], [4.63, -7.71, 1.52], [6.19, -6.16, -0.02], [7.72, -4.61, 1.54], [0.03, -15.45, 3.13], [1.55, -13.84, 4.63], [3.1, -12.34, 3.07], [4.67, -10.8, 4.63], [6.19, -9.36, 2.94], [7.96, -7.91, 4.32], [3.1, -15.39, 6.13], [4.65, -13.88, 7.74], [6.2, -12.35, 6.19], [7.78, -10.82, 7.73], [9.35, -9.29, 6.18], [10.85, -7.74, 7.74], [3.61, -18.49, 8.76], [4.63, -16.97, 10.77], [6.22, -15.38, 9.34], [7.78, -13.86, 10.87], [9.34, -12.34, 9.32], [10.89, -10.82, 10.88], [6.16, -18.5, 12.34], [7.73, -16.99, 13.9], [-0.06, -6.18, -0.02], [1.48, -4.61, 1.51], [3.09, -3.08, 0.0], [4.61, -1.43, 1.48], [-3.21, -12.33, 3.01], [-1.61, -10.8, 4.58], [-0.01, -9.27, 3.08], [1.56, -7.72, 4.64], [3.02, -6.16, 3.02], [4.4, -4.26, 4.37], [-3.07, -15.45, 6.17], [-1.53, -13.91, 7.72], [-0.06, -12.35, 6.14], [1.47, -10.83, 7.76], [3.04, -9.34, 6.17], [4.3, -8.19, 8.25], [6.14, -6.16, 4.84], [7.93, -4.55, 8.05], [0.1, -15.46, 9.19], [1.53, -13.89, 10.82], [3.09, -12.36, 9.28], [4.63, -10.93, 10.95], [6.28, -9.46, 9.48], [7.75, -7.77, 10.91], [3.07, -15.46, 12.33], [4.61, -13.96, 13.93], [6.21, -12.42, 12.47], [7.76, -10.83, 13.97], [3.09, -18.55, 15.44], [4.62, -16.98, 16.98], [0.03, -0.01, 0.03], [1.55, 1.55, 1.58], [-3.05, -6.17, 3.12], [-1.48, -4.63, 4.65], [0.13, -3.01, 3.21], [1.79, -1.69, 4.85], [-6.19, -12.34, 6.17], [-4.63, -10.8, 7.71], [-3.08, -9.25, 6.17], [-1.52, -7.71, 7.73], [0.07, -6.15, 6.21], [1.67, -4.69, 7.8], [-3.1, -12.36, 9.26], [-1.67, -10.82, 10.91], [-0.1, -9.3, 9.34], [1.37, -7.85, 11.03], [-2.96, -15.45, 12.19], [-1.58, -13.92, 13.9], [-0.03, -12.36, 12.37], [1.5, -10.86, 13.97], [0.0, -15.45, 15.44], [1.52, -13.92, 17.02], [-6.18, -6.2, 6.18], [-4.61, -4.68, 7.72], [-6.17, -9.22, 9.24], [-4.63, -7.73, 10.85], [-6.15, -12.17, 12.27], [-4.93, -10.73, 14.17]]}}, "run_times": ["r²SCAN relaxation of the crystal's own cell in VASP (2 atoms): 74 s on 16 vCPUs (Intel Xeon).", "r²SCAN relaxation in VASP (144 atoms): 1,142 s on 32 vCPUs (AMD EPYC).", "a leg of a r²SCAN trajectory in VASP, 10 runs (144 atoms): 567 to 3,742 s each on 32 vCPUs (AMD EPYC, Intel Xeon).", "r²SCAN relaxation after a trajectory, in VASP (144 atoms): 676 s on 32 vCPUs (AMD EPYC).", "single points in VASP (r²SCAN, PBEsol, RPBE), 3 runs (144 atoms): 152 to 221 s each on 32 vCPUs (AMD EPYC).", "single point in VASP (r²SCAN), 4 runs (144 atoms): 223 to 1,196 s each on 32 vCPUs (AMD EPYC, Intel Xeon).", "single points in VASP (r²SCAN, HSE06), 3 runs (144 atoms): 1,514 to 1,961 s each on 32 vCPUs (AMD EPYC, Intel Xeon).", "r²SCAN single point in VASP, with Bader's charges by critic2 (144 atoms): 187 s on 32 vCPUs (AMD EPYC)."]}